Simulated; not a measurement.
{"reaction": "NbCl5 + HF → NbFCl4 + HCl", "what": "Exchange of Cl in niobium pentachloride with HF, in the gas", "about": "Each species is calculated as one uncharged molecule in vacuum, in its lowest form found, whatever its form in a real solid, liquid or vapour. Molecules are chosen to fill series, and some have never been made.", "series": ["Exchange of Cl in MCl5 with HF, in the gas", "Exchange of X in NbX5 with HF, in the gas", "Exchange of Cl in NbCl5 with a co-reactant, in the gas"], "method": {"program": "The DFT code, in Gaussian basis sets, with all electrons and scalar relativity (X2C).", "structures": "Shapes, conformers and spins were searched with the learned potential OrbMol-v2. The lowest few of each spin were then relaxed in PBE0-D3(BJ), which also gave the harmonic vibrations. That used x2c-TZVPPall on C and H, and the energies' basis on other atoms.", "energies": "Single points on those structures, each with a search for lower electronic states, in x2c-TZVPPall (quadruple zeta from K on) with added diffuse functions, and with no counterpoise correction. Open shells are unrestricted, and so is a singlet where that lowers it. Each species has the spin that is lowest in ωB97M-V, which is the main method. ωB97M(2) is a double hybrid.", "CCSD(T)": "On restricted Hartree–Fock orbitals, in x2c-TZVPPall, plus MP2's change on going to x2c-QZVPPall with added diffuse functions. Hf to Hg instead have cc-pwCVTZ-PP and cc-pwCVQZ-PP, with core potentials. The valence is correlated, with any shells just under it, and the rest is frozen. It isn't extrapolated to a complete basis.", "thermal_terms": "An ideal gas at 1 bar, of rigid rotors with PBE0-D3(BJ)'s unscaled harmonic vibrations. The entropy of modes under about 100 cm⁻¹ is damped by Grimme's formula. Only one conformer counts, so entropies and free energies of floppy molecules are rough. All the methods share these terms, and the spin–orbit shift.", "charges_and_bond_orders": "Intrinsic charges and spin populations come from the DFT code's own form of intrinsic atomic orbitals, and bond orders are Wiberg–Mayer indices in similar orbitals.", "spin_orbit_coupling": "Its shift is that of self-consistent two-component PBE0, in a triple-zeta basis with spin–orbit core potentials on heavy atoms. A light degenerate radical has its first-order lowering instead, and a free F, Cl or Br atom has its hydride's shift plus that lowering (an atom's from the DFT code's built-in PBE atom)."}, "check_against_measurements": "This reaction counts as unchecked, as the check had too few cases like it. On 30 measured exchange enthalpies (nearly all the mean, per ligand, of replacing all of a centre's halides, methyls or hydrides with HF or water), ωB97M-V is off by a mean of 5 kJ/mol (11%), and passes the marks that were set beforehand.", "check_of_the_search": "Of 139 random reactions that were searched again, with 2.5 times the effort and other random starts, 0 of 263 species and 2 of 32 saddles came out over 4 kJ/mol lower. The largest fall in a barrier was 41 kJ/mol (13%). The reaction enthalpies moved by a mean of 0.1 kJ/mol (0.04%). That leaves out 1 whose repeat hadn't ended.", "products_less_reactants": {"enthalpy_at_298_K_kJ_per_mol": {"ωB97M-V": -31.8, "PBE0-D3(BJ)": -19.2, "r²SCAN-D4": -29.7, "ωB97M(2)": -27.1, "CCSD(T)": -21.3}, "agreement": "The 5 values agree on its sign. They span 13 kJ/mol, or 40% of ωB97M-V's.", "its_parts_kJ_per_mol": {"ωB97M-V electronic energy": -26.3, "spin–orbit shift": 0.1, "PBE0-D3(BJ) zero-point energy": -4.6, "heating to 298 K": -0.9}, "PBE0-D3(BJ)_entropy_at_298_K_J_per_mol_K": 10, "ωB97M-V_Gibbs_energy_at_1_bar_kJ_per_mol": {"298 K": -35, "500 K": -37, "700 K": -39}, "D3(BJ)_dispersion's_part_of_PBE0's_value_kJ_per_mol": 5.7}, "barrier": {"path": "One step, in the reactant's spin, in which one molecule of the co-reactant binds to the centre, and passes a hydrogen to the leaving ligand's donor atom. No other mechanism was searched, and one may be faster. Any complex of the two reactants isn't calculated here. Where a Lewis acid meets a base such as NH3 or H2O, the barrier from their complex can be higher by 100 kJ/mol or more.", "search": "It's the lowest found in 16 tries with the learned potential OrbMol-v2, refined in PBE0-D3(BJ). It was followed downhill to both sides in PBE0-D3(BJ) too.", "check_against_measurements": "This kind of step is unchecked, as the check had no such case. A check on 9 measured activation energies (of β-hydride elimination from alkyls of B, Al and Ga, and of the decay of SiH4, Si2H6 and GeH4) missed its marks, as only 5 gave a saddle in PBE0. With ωB97M-V added for such saddles, 9 of the same cases give one, and ωB97M-V is off by a mean of 10 kJ/mol (6.3%), and most on Si2H6, whose saddle lies under its products. Its changes between like molecules are 83% off, and too few are clear for a verdict.", "from_the_separate_reactants_to_the_saddle_without_tunnelling": {"enthalpy_at_298_K_kJ_per_mol": {"ωB97M-V": 0.5, "PBE0-D3(BJ)": 2.9, "r²SCAN-D4": -11.1, "ωB97M(2)": 3.2, "CCSD(T)": 8.3}, "agreement": "The 5 values disagree on its sign. They span 19 kJ/mol.", "its_parts_kJ_per_mol": {"ωB97M-V electronic energy": 10.0, "spin–orbit shift": 0.1, "PBE0-D3(BJ) zero-point energy": -4.2, "heating to 298 K": -5.5}, "PBE0-D3(BJ)_entropy_at_298_K_J_per_mol_K": -137, "ωB97M-V_Gibbs_energy_at_1_bar_kJ_per_mol": {"298 K": 41, "500 K": 69, "700 K": 97}, "D3(BJ)_dispersion's_part_of_PBE0's_value_kJ_per_mol": -6.9}, "saddle_in_PBE0-D3(BJ)": {"imaginary_wavenumber_cm⁻¹": 623, "breaking": [{"bond": "F–H", "length_Å": 1.203, "order": 0.32}, {"bond": "Nb–Cl", "length_Å": 2.642, "order": 0.36}], "forming": [{"bond": "Cl–H", "length_Å": 1.502, "order": 0.54}, {"bond": "Nb–F", "length_Å": 2.081, "order": 0.39}], "moving_hydrogen's_intrinsic_charge_e": 0.34, "centre's_intrinsic_charge_e": 1.38, "atoms_Å": "Nb 0.000 0.000 0.000; Cl -1.916 -1.189 -0.439; Cl -1.520 1.383 1.661; Cl 1.344 -1.520 -0.973; Cl -0.364 1.531 -1.603; Cl 1.742 1.148 0.963; F -0.196 -0.832 1.898; H -0.898 0.110 2.160"}}, "rates": {"method": "Transition-state theory for this one path, with no tunnelling or recrossing, for a free precursor molecule in 100 Pa of the co-reactant. It's capped where the step or its reverse would outrun the collisions of hard spheres 5 Å across. Where the two bind by over about 90 kJ/mol, most of the precursor can be held as their complex, and reacts more slowly than this. It's the forward rate alone, in the high-pressure limit, so a small molecule at a reactor's pressure can be far slower, and a surface far faster. The rates aren't checked against measurements, and an error of 10 kJ/mol changes one 8-fold at 300 °C. The methods share their entropies, whose error can be tenfold too, and isn't in the spread.", "200 °C": {"log10_of_the_rate_per_s": {"ωB97M-V": 2.8, "PBE0-D3(BJ)": 2.5, "r²SCAN-D4": 4.1, "ωB97M(2)": 2.5, "CCSD(T)": 1.9}, "spread_across_methods_in_powers_of_ten": 2.1, "in_ωB97M-V": {"set_by": "the saddle", "ΔH_kJ_per_mol": 0, "log10_of_the_prefactor_of_exp(−ΔH/RT)_per_s": 2.8}}, "300 °C": {"log10_of_the_rate_per_s": {"ωB97M-V": 2.9, "PBE0-D3(BJ)": 2.6, "r²SCAN-D4": 3.9, "ωB97M(2)": 2.6, "CCSD(T)": 2.1}, "spread_across_methods_in_powers_of_ten": 1.8, "in_ωB97M-V": {"set_by": "the saddle", "ΔH_kJ_per_mol": 0, "log10_of_the_prefactor_of_exp(−ΔH/RT)_per_s": 2.8}}, "400 °C": {"log10_of_the_rate_per_s": {"ωB97M-V": 2.9, "PBE0-D3(BJ)": 2.7, "r²SCAN-D4": 3.8, "ωB97M(2)": 2.7, "CCSD(T)": 2.3}, "spread_across_methods_in_powers_of_ten": 1.5, "in_ωB97M-V": {"set_by": "the saddle", "ΔH_kJ_per_mol": 0, "log10_of_the_prefactor_of_exp(−ΔH/RT)_per_s": 2.9}}}, "species": [{"species": "NbCl5", "name": "niobium pentachloride", "formula": "Cl5Nb", "spin": "singlet", "starts_relaxed": {"by the learned potential": 16, "by DFT, until clearly higher": 3}, "in_PBE0-D3(BJ)": {"bonds_to_the_centre": [{"ligand": "Cl", "count": 3, "distances_Å": {"Nb–Cl": 2.263}, "bond_order": 1.06, "relaxed_force_constant_N_per_m": 229, "ligand's_intrinsic_charge_e": -0.23}, {"ligand": "Cl", "count": 2, "distances_Å": {"Nb–Cl": 2.312}, "bond_order": 0.95, "relaxed_force_constant_N_per_m": 216, "ligand's_intrinsic_charge_e": -0.3}], "angles_degrees": {"Cl–Nb–Cl": [90, 120, 180]}, "centre's_charge_e": {"intrinsic": 1.28, "Bader": 2.43}, "dipole_moment_D": 0.0, "highest_filled_level_eV": -9.15, "orbital_gap_eV": 4.86, "zero_point_energy_kJ_per_mol": 17.7, "entropy_at_298_K_J_per_mol_K": 394, "strongest_harmonic_infrared_bands_[cm⁻¹,km/mol]": [[146, 7], [176, 6], [404, 246], [438, 264]], "atoms_Å": "Nb 0.000 0.000 0.000; Cl -1.418 -1.744 0.259; Cl -1.399 1.328 1.274; Cl 1.399 -1.327 -1.276; Cl -0.253 1.413 -1.749; Cl 1.671 0.332 1.489"}}, {"species": "HF", "name": "hydrogen fluoride", "formula": "HF", "smiles": "F", "spin": "singlet"}, {"species": "NbFCl4", "name": "tetrachlorofluoroniobium", "formula": "Cl4FNb", "spin": "singlet", "starts_relaxed": {"by the learned potential": 16, "by DFT, until clearly higher": 4}, "in_PBE0-D3(BJ)": {"bonds_to_the_centre": [{"ligand": "F", "count": 1, "distances_Å": {"Nb–F": 1.864}, "bond_order": 0.81, "relaxed_force_constant_N_per_m": 401, "ligand's_intrinsic_charge_e": -0.43}, {"ligand": "Cl", "count": 3, "distances_Å": {"Nb–Cl": 2.262}, "bond_order": 1.05, "relaxed_force_constant_N_per_m": 238, "ligand's_intrinsic_charge_e": -0.24}, {"ligand": "Cl", "count": 1, "distances_Å": {"Nb–Cl": 2.312}, "bond_order": 0.98, "relaxed_force_constant_N_per_m": 226, "ligand's_intrinsic_charge_e": -0.32}], "angles_degrees": {"Cl–Nb–Cl": [91, 120], "Cl–Nb–F": [89, 180]}, "centre's_charge_e": {"intrinsic": 1.46, "Bader": 2.57}, "dipole_moment_D": 0.16, "highest_filled_level_eV": -9.34, "orbital_gap_eV": 5.35, "zero_point_energy_kJ_per_mol": 19.9, "entropy_at_298_K_J_per_mol_K": 391, "strongest_harmonic_infrared_bands_[cm⁻¹,km/mol]": [[210, 13], [356, 40], [406, 39], [442, 281], [662, 195]], "atoms_Å": "Nb 0.000 0.000 0.000; F 0.641 0.230 -1.735; Cl -2.103 -0.054 -0.831; Cl -0.790 -0.284 2.154; Cl 1.209 -1.905 0.143; Cl 0.943 1.977 0.561"}}, {"species": "HCl", "name": "hydrogen chloride", "formula": "HCl", "smiles": "Cl", "spin": "singlet"}], "run_times": ["search over shapes, conformers and spins, with the learned potential OrbMol-v2, 4 runs (2 to 6 atoms): 9 to 20 s each on 4 vCPUs (AMD EPYC).", "PBE0-D3(BJ) relaxations and vibrations, in the DFT code, 4 runs (2 to 6 atoms): 4 to 496 s each on 4 vCPUs (AMD EPYC).", "single points in four functionals, with PBE0's charges and bond orders, in the DFT code, 4 runs (2 to 6 atoms): 8 to 102 s each on 4 vCPUs (AMD EPYC).", "PBE0 single points without and with spin–orbit coupling, in the DFT code, 5 runs (2 to 8 atoms): 3 to 21 s each on 4 vCPUs (AMD EPYC).", "CCSD(T) in a triple-zeta basis, and MP2 in a quadruple-zeta one, in the DFT code, 3 runs (6 to 8 atoms): 39 to 133 s each on 16 vCPUs (AMD EPYC).", "CCSD(T) in a triple-zeta basis, and MP2 in a quadruple-zeta one, in the DFT code, 2 runs (2 atoms): 3 s each on 4 vCPUs (AMD EPYC).", "search for the saddle point, with the learned potential OrbMol-v2 (8 atoms): 103 s on 4 vCPUs (AMD EPYC).", "PBE0-D3(BJ) saddle search and vibrations, in the DFT code (8 atoms): 476 s on 8 vCPUs (AMD EPYC).", "single points in four functionals, with PBE0's charges and bond orders, in the DFT code (8 atoms): 86 s on 8 vCPUs (AMD EPYC)."]}